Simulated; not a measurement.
{"series": "on amorphous SiO₂ with 4.1 OH per nm²: first VL₄ binds at O–H and loses L as HL; and in this step the grafted group loses L as HL to another O–H", "what_changes": "the ligand L", "about": "These values are gathered from the members' own records, and the series may have further members that aren't given here. A pair of members is compared in the methods that have both. The methods disagree on it if two put it in opposite orders, each by more than any stated margin, and it's otherwise too close to tell if one is within that margin. Signs are counted likewise. A percentage is null where the mean size is within the margin. Agreement between methods doesn't show that they're right.", "quantities": [{"quantity": "the barrier from the lowest earlier minimum on the surface to the saddle, in eV", "methods_and_checks": ["Plane-wave PAW DFT on slabs in the DFT code, with no zero-point terms. A learned potential proposed the structures, r²SCAN+rVV10 converged them, and any other method is a single point on those. This sort of step missed our check against measurements. Against 4 measured apparent activation energies, of silanes with silica's OH and of water with Al–CH₃, with zero-point terms added, r²SCAN+rVV10 was off by 0.27 eV on average (31% of their mean size), and too low in 2. On the same structures the error was 0.26 eV (30%) in HSE06-D3(BJ), 0.28 eV (33%) in rev-vdW-DF2, 0.48 eV (56%) in RPBE. Of 5 differences over 0.3 eV between those cases, r²SCAN+rVV10 had the right sign in 3, and was off by 0.45 eV (55%) on average. One reference was measured in supercritical CO₂, and one is our slope through two measured rates. No barrier of a metal precursor, or on a nitride, was checked. As a rough test of energies, one molecule's ligand exchanges in r²SCAN+rVV10 released this share of a whole cycle's measured heat, which includes the film's condensation: 72% for Al₂O₃. RPBE has no dispersion term, so can put a state that dispersion binds, as it does a large adsorbed molecule, far too high. The methods' agreement is therefore also counted without it. A value “on a cluster” is a hybrid's on the slab, corrected to the named method on a cluster that is cut from it, and so isn't independent of that hybrid's."], "members": [{"member": "Cl", "note": "Its first exchange was kept to paired silanols, and so may be at another site than that exchange's own record has. It lies at whichever site of one amorphous patch its own search chose, so a difference from another member can be that of their sites.", "r²SCAN+rVV10": 0.87, "CCSD(T) on a cluster": 0.94, "HSE06-D3(BJ)": 0.87, "rev-vdW-DF2": 0.8, "RPBE": 0.81, "ωB97M-V on a cluster": 0.97}, {"member": "NMe₂", "note": "Its own record lists a doubt. Its first exchange was kept to paired silanols, and so may be at another site than that exchange's own record has. It lies at whichever site of one amorphous patch its own search chose, so a difference from another member can be that of their sites.", "r²SCAN+rVV10": 0.51, "CCSD(T) on a cluster": 0.65, "HSE06-D3(BJ)": 0.65, "rev-vdW-DF2": 0.52, "RPBE": 0.52, "ωB97M-V": 0.62}], "agreement": {"margin": 0.03, "all methods but CCSD(T) on a cluster and RPBE and ωB97M-V on a cluster": {"on_each_member's_sign": {"agree": 2, "disagree": 0}, "on_each_pair's_order": {"agree": 1, "disagree": 0}}, "all methods": {"on_each_member's_sign": {"agree": 2, "disagree": 0}, "on_each_pair's_order": {"agree": 1, "disagree": 0}}, "HSE06-D3(BJ) against r²SCAN+rVV10": {"on_each_member's_sign": {"agree": 2, "disagree": 0}, "on_each_pair's_order": {"agree": 1, "disagree": 0}, "mean_difference": 0.07, "mean_absolute_difference_as_percent_of_the_mean_size": 10.1, "mean_absolute_difference_in_changes_between_members_as_percent_of_their_mean_size": 38.9}, "rev-vdW-DF2 against r²SCAN+rVV10": {"on_each_member's_sign": {"agree": 2, "disagree": 0}, "on_each_pair's_order": {"agree": 1, "disagree": 0}, "mean_difference": -0.03, "mean_absolute_difference_as_percent_of_the_mean_size": 5.8, "mean_absolute_difference_in_changes_between_members_as_percent_of_their_mean_size": 22.2}, "CCSD(T) on a cluster against r²SCAN+rVV10": {"on_each_member's_sign": {"agree": 2, "disagree": 0}, "on_each_pair's_order": {"agree": 1, "disagree": 0}, "mean_difference": 0.105, "mean_absolute_difference_as_percent_of_the_mean_size": 15.2, "mean_absolute_difference_in_changes_between_members_as_percent_of_their_mean_size": 19.4}, "RPBE against r²SCAN+rVV10": {"on_each_member's_sign": {"agree": 2, "disagree": 0}, "on_each_pair's_order": {"agree": 1, "disagree": 0}, "mean_difference": -0.025, "mean_absolute_difference_as_percent_of_the_mean_size": 5.1, "mean_absolute_difference_in_changes_between_members_as_percent_of_their_mean_size": 19.4}}}, {"quantity": "the largest rise on the whole way from the reactants to the products, any desorption included, in eV", "methods_and_checks": ["Plane-wave PAW DFT on slabs in the DFT code, with no zero-point terms. A learned potential proposed the structures, r²SCAN+rVV10 converged them, and any other method is a single point on those. This sort of step missed our check against measurements. Against 4 measured apparent activation energies, of silanes with silica's OH and of water with Al–CH₃, with zero-point terms added, r²SCAN+rVV10 was off by 0.27 eV on average (31% of their mean size), and too low in 2. On the same structures the error was 0.26 eV (30%) in HSE06-D3(BJ), 0.28 eV (33%) in rev-vdW-DF2, 0.48 eV (56%) in RPBE. Of 5 differences over 0.3 eV between those cases, r²SCAN+rVV10 had the right sign in 3, and was off by 0.45 eV (55%) on average. One reference was measured in supercritical CO₂, and one is our slope through two measured rates. No barrier of a metal precursor, or on a nitride, was checked. As a rough test of energies, one molecule's ligand exchanges in r²SCAN+rVV10 released this share of a whole cycle's measured heat, which includes the film's condensation: 72% for Al₂O₃. RPBE has no dispersion term, so can put a state that dispersion binds, as it does a large adsorbed molecule, far too high. The methods' agreement is therefore also counted without it. A value “on a cluster” is a hybrid's on the slab, corrected to the named method on a cluster that is cut from it, and so isn't independent of that hybrid's."], "members": [{"member": "Cl", "note": "Its first exchange was kept to paired silanols, and so may be at another site than that exchange's own record has. It lies at whichever site of one amorphous patch its own search chose, so a difference from another member can be that of their sites.", "r²SCAN+rVV10": 0.87, "CCSD(T) on a cluster": 0.94, "HSE06-D3(BJ)": 0.87, "rev-vdW-DF2": 0.8, "RPBE": 0.81, "ωB97M-V on a cluster": 0.97}, {"member": "NMe₂", "note": "Its own record lists a doubt. Its first exchange was kept to paired silanols, and so may be at another site than that exchange's own record has. It lies at whichever site of one amorphous patch its own search chose, so a difference from another member can be that of their sites.", "r²SCAN+rVV10": 0.74, "CCSD(T) on a cluster": 0.82, "HSE06-D3(BJ)": 0.75, "rev-vdW-DF2": 0.67, "RPBE": 0.52, "ωB97M-V": 0.7}], "agreement": {"margin": 0.03, "all methods but CCSD(T) on a cluster and RPBE and ωB97M-V on a cluster": {"on_each_member's_sign": {"agree": 2, "disagree": 0}, "on_each_pair's_order": {"agree": 1, "disagree": 0}}, "all methods": {"on_each_member's_sign": {"agree": 2, "disagree": 0}, "on_each_pair's_order": {"agree": 1, "disagree": 0}}, "HSE06-D3(BJ) against r²SCAN+rVV10": {"on_each_member's_sign": {"agree": 2, "disagree": 0}, "on_each_pair's_order": {"agree": 1, "disagree": 0}, "mean_difference": 0.005, "mean_absolute_difference_as_percent_of_the_mean_size": 0.6, "mean_absolute_difference_in_changes_between_members_as_percent_of_their_mean_size": 7.7}, "rev-vdW-DF2 against r²SCAN+rVV10": {"on_each_member's_sign": {"agree": 2, "disagree": 0}, "on_each_pair's_order": {"agree": 1, "disagree": 0}, "mean_difference": -0.07, "mean_absolute_difference_as_percent_of_the_mean_size": 8.7, "mean_absolute_difference_in_changes_between_members_as_percent_of_their_mean_size": 0.0}, "CCSD(T) on a cluster against r²SCAN+rVV10": {"on_each_member's_sign": {"agree": 2, "disagree": 0}, "on_each_pair's_order": {"agree": 1, "disagree": 0}, "mean_difference": 0.075, "mean_absolute_difference_as_percent_of_the_mean_size": 9.3, "mean_absolute_difference_in_changes_between_members_as_percent_of_their_mean_size": 7.7}, "RPBE against r²SCAN+rVV10": {"on_each_member's_sign": {"agree": 2, "disagree": 0}, "on_each_pair's_order": {"agree": 1, "disagree": 0}, "mean_difference": -0.14, "mean_absolute_difference_as_percent_of_the_mean_size": 17.4, "mean_absolute_difference_in_changes_between_members_as_percent_of_their_mean_size": 123.1}}}, {"quantity": "the reaction energy, in eV", "methods_and_checks": ["Plane-wave PAW DFT on slabs in the DFT code, with no zero-point terms. A learned potential proposed the structures, r²SCAN+rVV10 converged them, and any other method is a single point on those. This sort of step missed our check against measurements. Against 4 measured apparent activation energies, of silanes with silica's OH and of water with Al–CH₃, with zero-point terms added, r²SCAN+rVV10 was off by 0.27 eV on average (31% of their mean size), and too low in 2. On the same structures the error was 0.26 eV (30%) in HSE06-D3(BJ), 0.28 eV (33%) in rev-vdW-DF2, 0.48 eV (56%) in RPBE. Of 5 differences over 0.3 eV between those cases, r²SCAN+rVV10 had the right sign in 3, and was off by 0.45 eV (55%) on average. One reference was measured in supercritical CO₂, and one is our slope through two measured rates. No barrier of a metal precursor, or on a nitride, was checked. As a rough test of energies, one molecule's ligand exchanges in r²SCAN+rVV10 released this share of a whole cycle's measured heat, which includes the film's condensation: 72% for Al₂O₃. RPBE has no dispersion term, so can put a state that dispersion binds, as it does a large adsorbed molecule, far too high. The methods' agreement is therefore also counted without it. A value “on a cluster” is a hybrid's on the slab, corrected to the named method on a cluster that is cut from it, and so isn't independent of that hybrid's."], "members": [{"member": "Cl", "note": "Its first exchange was kept to paired silanols, and so may be at another site than that exchange's own record has. It lies at whichever site of one amorphous patch its own search chose, so a difference from another member can be that of their sites.", "r²SCAN+rVV10": 0.77, "CCSD(T) on a cluster": 0.66, "HSE06-D3(BJ)": 0.68, "rev-vdW-DF2": 0.62, "RPBE": 0.16, "ωB97M-V on a cluster": 0.67}, {"member": "NMe₂", "note": "Its own record lists a doubt. Its first exchange was kept to paired silanols, and so may be at another site than that exchange's own record has. It lies at whichever site of one amorphous patch its own search chose, so a difference from another member can be that of their sites.", "r²SCAN+rVV10": 0.52, "HSE06-D3(BJ)": 0.48, "rev-vdW-DF2": 0.43, "RPBE": -0.3, "ωB97M-V": 0.44}], "agreement": {"margin": 0.03, "all methods but CCSD(T) on a cluster and RPBE and ωB97M-V on a cluster": {"on_each_member's_sign": {"agree": 2, "disagree": 0}, "on_each_pair's_order": {"agree": 1, "disagree": 0}}, "all methods": {"on_each_member's_sign": {"agree": 1, "disagree": 1}, "on_each_pair's_order": {"agree": 1, "disagree": 0}}, "HSE06-D3(BJ) against r²SCAN+rVV10": {"on_each_member's_sign": {"agree": 2, "disagree": 0}, "on_each_pair's_order": {"agree": 1, "disagree": 0}, "mean_difference": -0.065, "mean_absolute_difference_as_percent_of_the_mean_size": 10.1, "mean_absolute_difference_in_changes_between_members_as_percent_of_their_mean_size": 20.0}, "rev-vdW-DF2 against r²SCAN+rVV10": {"on_each_member's_sign": {"agree": 2, "disagree": 0}, "on_each_pair's_order": {"agree": 1, "disagree": 0}, "mean_difference": -0.12, "mean_absolute_difference_as_percent_of_the_mean_size": 18.6, "mean_absolute_difference_in_changes_between_members_as_percent_of_their_mean_size": 24.0}, "RPBE against r²SCAN+rVV10": {"on_each_member's_sign": {"agree": 1, "disagree": 1}, "on_each_pair's_order": {"agree": 1, "disagree": 0}, "mean_difference": -0.715, "mean_absolute_difference_as_percent_of_the_mean_size": 110.9, "mean_absolute_difference_in_changes_between_members_as_percent_of_their_mean_size": 84.0}}}]}